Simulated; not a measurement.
{"formula": "CsKEu2Bi2", "space_group": "P4mm", "property": "band gap", "method": {"name": "HSE06, without phonons or spin–orbit coupling", "program": "our DFT code", "known_error": "In our tests on three rock-salt chalcogenides of divalent europium, HSE06's gap was 1 to 1.5 eV narrower than the measured one, and we have no test on its other compounds."}, "notes": ["The least direct gap is taken within one spin.", "With divalent europium this gap depends on the code: VASP's is usually about 0.3 eV narrower than our DFT code's.", "Spin–orbit coupling, which is left out, may narrow or close this gap.", "In our tests on 266 insulators with bismuth, it took 0.45 eV off the gap in the median, and up to 1.7.", "HSE06 with spin–orbit coupling isn't set up here for magnets.", "The remaining notes are on the crystal's structure and ground state.", "r²SCAN can make the volume of a compound of divalent Eu 5% too small.", "r²SCAN puts europium's filled 4f states too high, so the real gap may be much wider than r²SCAN's.", "r²SCAN+rVV10 can choose the wrong magnetic order, or give one to a crystal that really has none."], "caution": "The crystal's structure or ground state is in some doubt; see the notes after the results.", "values": {"band_gap_eV": 1.11, "gap_type": "indirect", "valence_top_at": "M", "conduction_bottom_at": "Γ", "least_direct_gap_eV": 1.26, "least_direct_gap_at": "M", "band_gap_with_spin_orbit_eV": null}, "structure": {"cell": {"a": 5.566, "c": 8.747}, "sites": [["Cs", "1a", 0, 0, 0], ["K", "1b", 0.5, 0.5, 0.2648], ["Eu", "2c", 0.5, 0, 0.6337], ["Bi", "1a", 0, 0, 0.4293], ["Bi", "1b", 0.5, 0.5, 0.8422]], "relaxed_in": "r²SCAN+rVV10", "starting_structure": "a calculated one from the Open Quantum Materials Database"}, "ground_state": {"method": "r²SCAN+rVV10", "program": "our DFT code", "energy_above_hull_meV_per_atom": 43, "band_gap_eV": 0.17, "band_gap_with_spin_orbit_eV": 0.0, "magnetic_order": "ferromagnetic", "kind_of_order_is_decided_in_this_method": false}, "notes_on_the_results": {"notes": ["Both edges belong to the majority spin.", "The remaining notes are on the crystal's structure and ground state.", "The magnetic order is undecided, since the lowest states are too close to rank with confidence.", "The gap depends on the order: in r²SCAN+rVV10 and on the same k-points, another state, with opposed spins and no net moment, has a gap that is 0.08 eV wider."]}, "run_times": {"this_property": ["Our DFT code, HSE06 single point with band energies (6 atoms, 32 k-points, bands at 3 k-points, spin-polarised): 45 s on 16 vCPUs (Intel Xeon)."]}}